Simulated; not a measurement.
{"formula": "Ca2SnO4", "space_group": "Imma", "property": "effective masses", "method": {"name": "r²SCAN without spin–orbit coupling or phonons, as the bare bands' conductivity masses, averaged over each edge's carriers at 300 K", "program": "The DFT code and BoltzTraP2 26.3.1", "known_error": "In our tests against HSE06 with spin–orbit coupling, r²SCAN's mean masses were 8% off for the electrons of 12 semiconductors and 13% off for the holes of nine, which were mostly too light."}, "notes": ["A carrier's mass is the harmonic mean over directions.", "The distance to the next band is the least at one k-point, among the states within 0.1 eV of the edge.", "Coordinates of k are in the reciprocal axes of the conventional cell.", "The remaining notes are on the crystal's structure and ground state.", "The gap in r²SCAN is typically 20 to 30% too narrow, by our tests."], "structure": {"cell": {"a": 6.474, "b": 6.645, "c": 9.523}, "sites": [["Ca", "4a", 0, 0, 0], ["Ca", "4e", 0, 0.25, 0.6114], ["Sn", "4c", 0.25, 0.25, 0.25], ["O", "8h", 0, 0.0373, 0.2486], ["O", "8i", 0.24, 0.25, 0.0364]], "relaxed_in": "r²SCAN", "starting_structure": "a guess, made by putting other elements into another crystal's structure, and relaxing or resizing it with learned potentials"}, "values": {"electron_mass_mₑ": 0.39, "electron_masses_by_direction_mₑ": {"along a": 0.33, "along c": 0.39, "along b": 0.47}, "electron_density_of_states_mass_mₑ": 0.39, "effective_density_of_conduction_states_at_300_K_per_cm3": 6e+18, "conduction_bottom_at": "Γ", "distance_to_the_next_conduction_band_eV": 2.23, "hole_mass_mₑ": 1.8, "hole_masses_by_direction_mₑ": {"along b": 1.1, "along c": 2.0, "along a": 3.3}, "hole_density_of_states_mass_mₑ": 1.9, "effective_density_of_valence_states_at_300_K_per_cm3": 6.5e+19, "valence_top_at": "zone-boundary point k = (0, 0, 1)", "distance_to_the_next_valence_band_eV": 0.34}, "ground_state": {"method": "r²SCAN", "program": "dft", "energy_above_hull_meV_per_atom": 77, "magnetic_order": "none"}, "notes_on_the_results": {"notes": ["The remaining notes are on the crystal's structure and ground state.", "The crystal lies 77 meV per atom above another structure of this formula, a measured one (COD 1529022) in space group Pbam."]}, "run_times": {"this_property": ["r²SCAN single point with band energies, 2 runs (14 atoms, 48 k-points): 11 s (bands at 48 k-points) and 28 s (bands at 68 k-points) on 4 vCPUs.", "r²SCAN single point with band energies, 4 runs (14 atoms, 48 k-points): from 9 s (bands at 149 k-points) to 18 s (bands at 320 k-points) on 16 vCPUs (AMD EPYC), summing to 55 s.", "BoltzTraP2, band interpolation and Boltzmann transport (14 atoms, 4 bands, 458 irreducible k-points): 18 s on 4 vCPUs (Intel Xeon).", "Together these used 18 vCPU-minutes."]}}